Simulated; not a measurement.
{"formula": "FeBO3", "space_group": "R-3c", "property": "the electronic and static permittivities, Born charges and optical vibrations at Γ", "method": {"name": "the dielectric response, starting from the crystal as relaxed in r²SCAN", "program": "our DFT code", "run_in": "r²SCAN, with HSE06's ε∞", "as_run": ["Our DFT code calculated the vibrations at Γ and the Born charges in r²SCAN, from the forces and the Berry phases with atoms moved, for the relaxed crystal, in its magnetic order. Perturbation theory here doesn't take that functional with spin, so the electronic permittivity is HSE06's, on the same structure. In our tests HSE06's electronic permittivity was 5% below the measured one in MnO, and 7 to 25% below PBEsol+U's in four oxides."], "by_quantity": ["birefringence: HSE06, on the structure from r²SCAN, of the electrons alone, at long wavelengths; in size", "electronic permittivity: HSE06, on the structure from r²SCAN", "refractive index: HSE06, on the structure from r²SCAN, of the electrons alone, at long wavelengths"], "in_general": "Perturbation theory gives the electronic permittivity and, except in most magnets, the Born charges. Where it can't take the ground state's functional, another stands in. Harmonic vibrations give the ions' part. Against measurements, r²SCAN's electronic permittivity was typically 5% off (HSE06's 2%), at worst 31% high or 66% low, and the top frequency 3%. Across 120 crystals, r²SCAN's static permittivity was typically 4% off below 20, and 21% above. Our DFT code gives the electrons' response and force constants. A repeat uses VASP. Our own scripts take slopes where runs give only forces or Berry phases, impose symmetry and sum rules, find the modes, and apply Gonze and Lee's formulas."}, "notes": ["Our DFT code calculated the vibrations at Γ and the Born charges in r²SCAN, from the forces and the Berry phases with atoms moved, for the relaxed crystal, in its magnetic order. Perturbation theory here doesn't take that functional with spin, so the electronic permittivity is HSE06's, on the same structure. In our tests HSE06's electronic permittivity was 5% below the measured one in MnO, and 7 to 25% below PBEsol+U's in four oxides."], "structure": {"cell": {"a": 4.624, "c": 14.487}, "sites": [["Fe", "6b", 0, 0, 0], ["B", "6a", 0, 0, 0.25], ["O", "18e", 0.2979, 0, 0.25]], "relaxed_in": "r²SCAN", "starting_structure": "a measured one from the Crystallography Open Database"}, "values": {"electronic_permittivity": "4.42 (in HSE06, on the structure from r²SCAN)", "static_permittivity": 17.1, "refractive_index": "2.103 (in HSE06, on the structure from r²SCAN)", "birefringence": "0.068 (in HSE06, on the structure from r²SCAN)", "lowest_optical_vibration_at_Γ_in_cm⁻¹": "213 (in r²SCAN)", "highest_vibration_at_Γ_without_the_longitudinal_shift_in_cm⁻¹": "1216 (in r²SCAN)", "highest_vibration_at_Γ_with_the_longitudinal_shift_in_cm⁻¹": 1388}, "notes_on_the_results": {"notes": ["Electronic permittivity ε∞, with the ions held: 4.52 in the plane of a and b and 4.23 along c, with a mean of 4.42. Well below the gap and above the vibrations, the mean gives a refractive index of 2.103, and the birefringence is 0.068, with the lower index for a field along c.", "Born charges in e, as means over directions: Fe +4.30, B +2.58 (principal values +0.95, +3.40 and +3.40), O −2.29 (principal values −2.94, −2.82 and −1.13).", "Static permittivity, with the ions free and the cell held: 16.4 in the plane of a and b and 18.6 along c, with a mean of 17.1. Of the 12.7 that the ions add to the mean, 3.90 comes from the vibration at 328 cm⁻¹ (kinetic energy 67% O and 28% Fe), 3.87 from that at 221 cm⁻¹ (47% Fe and 47% O) and 1.50 from that at 213 cm⁻¹ (75% Fe and 23% O). The polar vibrations' mean frequency, weighted by what each adds and taken over inverse squares, is 270 cm⁻¹.", "Optical vibrations at Γ, without the longitudinal shift, run from 213 to 1216 cm⁻¹, and number 27. The lowest one's kinetic energy is 75% Fe and 23% O, and the highest one's 75% B and 25% O. With the field that a long polar wave brings, the highest frequency in any direction is 1388 cm⁻¹, and that vibration's kinetic energy is 69% B and 31% O.", "For comparison, the crystal was relaxed again and calculated wholly in PBEsol, with a U of 3.5 eV on Fe. Its volume there is 0.4% larger. That gives a mean electronic permittivity of 5.85 and a static one of 16.6, with the lowest vibration at 211 cm⁻¹."]}, "run_times": {"this_calculation": ["Our DFT code, r²SCAN finite-difference Γ-point phonons with their ground state (10 atoms, 196 k-points, spin-polarised): 71 s on 16 vCPUs (AMD EPYC).", "Our DFT code, r²SCAN single point with Berry-phase polarisation (10 atoms, 7×7×7 k-mesh, spin-polarised): 66 s on 4 vCPUs (Intel Xeon).", "Our DFT code, r²SCAN single point with Berry-phase polarisation, 5 runs (10 atoms, 7×7×7 k-mesh, spin-polarised): 20 to 40 s each on 16 vCPUs, summing to 2.4 min.", "Our DFT code, HSE06 single point (10 atoms, 4×4×4 k-mesh, spin-polarised): 11 s on 16 vCPUs (AMD EPYC).", "Our DFT code, HSE06 DFPT permittivity and Born charges with their ground state (10 atoms, 4×4×4 k-mesh, 4×4×4 k-mesh for the field's response in a reduced basis, 3×3×3 k-mesh for the exact exchange in that response, spin-polarised): 7.2 min on 16 vCPUs (AMD EPYC).", "Our DFT code, PBEsol+U single point, 2 runs (10 atoms, spin-polarised): 8 s (448 k-points) and 14 s (100 k-points) on 4 vCPUs (Intel Xeon).", "Our DFT code, PBEsol+U relaxation (10 atoms, 100 k-points, spin-polarised, 6 steps): 8 s on 4 vCPUs (Intel Xeon).", "Our DFT code, PBEsol+U single point with band energies (10 atoms, 448 k-points, bands at 139 k-points, spin-polarised): 6 s on 16 vCPUs (AMD EPYC).", "Our DFT code, PBEsol+U single point with band energies (10 atoms, 448 k-points, bands at 58 k-points, spin-polarised): 23 s on 4 vCPUs (Intel Xeon).", "Our DFT code, PBEsol+U DFPT Γ-point phonons, permittivity and Born charges with their ground state (10 atoms, 196 k-points, 256-point k-mesh for the field's response in a reduced basis, spin-polarised): 4.6 min on 16 vCPUs (Intel Xeon).", "Together these used 4.3 vCPU-hours."]}}